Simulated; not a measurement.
{"formula": "ZrMnNi", "space_group": "Amm2", "property": "electric field gradients and quadrupole couplings", "method": {"name": "r²SCAN", "program": "our DFT code", "known_error": "In our tests on 74 crystals, none a known magnet or with a U, 83 quadrupole couplings lay typically 10% from the measured ones, but small ones can be far off, and in four salts with nearly degenerate d orbitals Fe's Mössbauer splittings were mostly 1.6 to 3 times too large."}, "notes": ["The gradients are for atoms at rest. Vzz is the tensor's principal value of largest size. A coupling is the size of eQVzz/h, for the isotope's tabulated quadrupole moment Q (Stone, IAEA, INDC(NDS)-0833, 2021). A site's number counts its element's sites in the structure's order.", "The gradients are those of the magnetic state, whose order, uneven filling of the orbitals or slight distortion can give a site a gradient or an asymmetry that the structure's symmetry forbids. Where it makes a site's atoms differ, the largest is given. An NQR line leaves out the hyperfine field of that order, which would split it.", "The remaining notes are on the crystal's structure and ground state.", "r²SCAN can give a metal moments that are too large, or that the real one lacks, and can choose the wrong order.", "r²SCAN's large moments on Mn made several metals' volumes over 5% too large in our tests."], "caution": "Some of these results are doubtful; see the notes after them.", "structure": {"cell": {"a": 8.221, "b": 5.125, "c": 8.672}, "sites": [["Zr", "4c", 0.1899, 0, 0], ["Zr", "4c", 0.3158, 0, 0.3326], ["Mn", "4c", 0.2632, 0, 0.6655], ["Mn", "4d", 0, 0.2472, 0.2579], ["Ni", "2a", 0, 0, 0.5084], ["Ni", "2b", 0.5, 0, 0.8398], ["Ni", "4e", 0.5, 0.2593, 0.5816]], "relaxed_in": "r²SCAN", "starting_structure": "a calculated one from the Materials Project"}, "values": {"sites": {"Zr1": {"Vzz_1e21_V_per_m2": 2.24, "asymmetry": 0.58, "isotope": "91Zr", "quadrupole_coupling_size_MHz": 9.53, "highest_NQR_line_MHz": 2.7}, "Zr2": {"Vzz_1e21_V_per_m2": 1.24, "asymmetry": 0.65, "isotope": "91Zr", "quadrupole_coupling_size_MHz": 5.27, "highest_NQR_line_MHz": 1.48}, "Mn1": {"Vzz_1e21_V_per_m2": -3.05, "asymmetry": 0.14, "Vzz_axis": "along a", "isotope": "55Mn", "quadrupole_coupling_size_MHz": 24.3, "highest_NQR_line_MHz": 7.27}, "Mn2": {"Vzz_1e21_V_per_m2": -2.24, "asymmetry": 0.82, "Vzz_axis": "at 35° to its shortest bond (to Ni)", "isotope": "55Mn", "quadrupole_coupling_size_MHz": 17.9, "highest_NQR_line_MHz": 4.87}, "Ni1": {"Vzz_1e21_V_per_m2": -2.63, "asymmetry": 0.85, "isotope": "61Ni", "quadrupole_coupling_size_MHz": 10.3, "highest_NQR_line_MHz": 5.74}, "Ni2": {"Vzz_1e21_V_per_m2": 0.87, "asymmetry": 0.26, "isotope": "61Ni", "quadrupole_coupling_size_MHz": 3.39, "highest_NQR_line_MHz": 1.72}, "Ni3": {"Vzz_1e21_V_per_m2": 1.2, "asymmetry": 0.66, "isotope": "61Ni", "quadrupole_coupling_size_MHz": 4.71, "highest_NQR_line_MHz": 2.52}}}, "ground_state": {"method": "r²SCAN", "program": "our DFT code", "energy_above_hull_meV_per_atom": 29, "magnetic_order": "ferrimagnetic"}, "notes_on_the_results": {"notes": ["By Löwdin's projections, Mn1's d orbitals hold 5.70 electrons, and dxy + dx²−y² − (dxz + dyz)/2 − dz² is −0.05, with z along the axis of Vzz; Mn2's d orbitals hold 5.72 electrons, and dxy + dx²−y² − (dxz + dyz)/2 − dz² is −0.01, with z along the axis of Vzz. These counts move charge from anions to cations, so they compare only between sites with like neighbours, and to about 0.03 electron. A positive imbalance makes Vzz more positive, but uneven p orbitals, which aren't counted, often outweigh it.", "The gradient at Ni1, Ni2 and Ni3 is less sure than the known error says. In our repeats of gradients over 0.3 × 10²¹ V/m² that passed our other checks, our DFT code's and VASP's sizes differed by over a quarter at 17 of 48 sites of Ni and 12 of 44 of Ir, against 4% of all others.", "At Zr1, Zr2, Ni1, Ni2 and Ni3, a coarser mesh of k-points may change the gradient by up to a quarter, or by 0.04 × 10²¹ V/m² where it is small.", "Where the asymmetry is near 1, Vzz's sign and axis say little.", "The remaining notes are on the crystal's structure and ground state.", "Another structure of this formula, one from the Materials Project in space group Imma, lies 24 meV per atom below the crystal."]}, "run_times": {"this_property": ["Our DFT code, r²SCAN single point with electric field gradients, 2 runs (12 atoms, spin-polarised): 67 s (500 k-points) and 2.1 min (1,024 k-points) on 16 vCPUs (AMD EPYC).", "Our DFT code, r²SCAN single point (12 atoms, 500 k-points, spin-polarised): 77 s on 16 vCPUs (AMD EPYC).", "Together these used 72 vCPU-minutes."]}}